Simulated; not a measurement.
{"formula": "Cd2SnSiP4", "space_group": "I-4", "property": "point defect", "of": {"defect": "Sn on Si's site"}, "method": {"name": "r²SCAN supercell at one k-point, searched from several starting structures in PBEsol, corrected for its size, and set against HSE06's band edges", "program": "VASP 6.6.1, with our DFT code for the band edges and the permittivity, and pydefect 0.10.1 for the correction", "known_error": "This sort of defect wasn't checked systematically, but donors' levels deeper than 0.1 eV were 0.4 eV from measured ones on average, and anion vacancies' 0.6 eV; formation energies were 0.5 eV off for Schottky and Frenkel pairs, nearly all in halides, and a like calculation of neutral oxygen vacancies was 0.8 eV off."}, "notes": ["Charges from +2 to −2 were calculated, in a supercell of 48 atoms whose images lie 10.7 Å apart. There, at one mean-value k-point, away from Γ, VASP relaxed 18 defect structures with PBEsol, and then, with r²SCAN, the best at each charge that the defect held. A relaxation stops, often at its first step in the second functional, once it is predicted to gain under 4 meV more in the first or 8 meV in the second, and that gain is counted. One that runs out of steps may have up to 50 meV left. The size correction (after Kumagai and Oba) uses a static permittivity of 12.7 to 13.0 by axis.", "The remaining notes are on the crystal's structure and ground state.", "The gap in r²SCAN is typically 20 to 30% too narrow, by our tests."], "caution": "Some of these results are doubtful; see the notes after them.", "values": {"host_band_gap_eV": 1.95, "stable_charges": [0], "transition_levels": [], "formation_energy_with_fermi_level_at_valence_band_top_eV": {"+2": 0.7, "+1": 0.41, "0": 0.19}, "formation_energy_with_fermi_level_in_mid_gap_eV": 0.19, "growth_for_these_energies": {"favours_the_defect": "most", "chemical_potentials_from_elements_at_0_K_eV": {"Sn": -0.1, "Si": -0.55}, "in_equilibrium_with": ["solid CdSiP₂ from the Materials Project", "solid CdSnP₂ from the Materials Project"]}}, "structure": {"cell": {"a": 5.81, "c": 11.054}, "sites": [["Cd", "2a", 0, 0, 0], ["Cd", "2c", 0, 0.5, 0.25], ["Sn", "2b", 0, 0, 0.5], ["Si", "2d", 0, 0.5, 0.75], ["P", "8g", 0.2231, 0.2709, 0.6338]], "relaxed_in": "r²SCAN", "starting_structure": "a calculated one, made by putting other elements into a structure from the Materials Project or the Crystallography Open Database and relaxing it with the learned potential PET-OMat"}, "ground_state": {"method": "r²SCAN", "program": "our DFT code", "energy_above_hull_meV_per_atom": 4, "magnetic_order": "none"}, "notes_on_the_results": {"notes": ["Aligned by the mean electrostatic potential, HSE06's valence-band top lies 0.27 eV below r²SCAN's, and its conduction-band bottom 0.11 eV above r²SCAN's, whose gap is 1.57 eV with the supercell's settings. These values leave out spin–orbit coupling, which hardly changes the ground state's gap. Unless it is said below, a deep level stays put while those edges move, so its depth changes by that edge's shift.", "The defect is neutral at every Fermi level, with no level in the gap. No positive state was found to be stable in the gap (though the crossing (+1/0) lies only 0.22 eV inside the valence band).", "At a charge of 0, it has 4 P at 2.49 Å, where Si had 4 P at 2.26 Å.", "At a charge of +2 it or the atoms near it can rearrange, but the best such structure that was found misses being stable by 0.51 eV where it comes nearest: it has 4 P at 2.42 to 2.50 Å, where Si had 4 P at 2.26 Å, and lies 0.4 Å off the site, and 2 P atoms have moved 0.9 Å off their sites, and two P have formed a bond of 2.25 Å.", "These energies put the crystal 4 meV per atom above its competing phases of other formulas, which is within the functional's error, so it is taken as level with them, which narrows the chemical potentials' range or fixes them.", "Where this defect's charge is −2, an atom has left its site, or a carrier lies some way off, so the defect has no clear centre. The size correction's point charge is then put at whichever of several places, among the defect's parts, makes the correction largest. One point charge describes so extended a defect only roughly, so that energy and its levels are less sure.", "With the Fermi level at the valence-band top, the formation energy is 5.12 eV at a charge of −2. By these runs that charge is never stable, and in a larger cell the defect may not keep it.", "At a charge of +1, where it isn't stable, the last carriers may be the band's own, which only so small a cell holds near the defect. An electron that might trap itself beside it wasn't sought. Only the nearest neighbours are listed, so longer bonds may be left out.", "Any figure here that rests on the energy at a charge of −2 may be only rough. The size correction takes the defect for one point charge, which fits at least one of its states there poorly."]}, "run_times": {"this_property": ["Our DFT code, r²SCAN single point (8 atoms, 4×4×4 k-mesh): 9 s on 4 vCPUs (AMD EPYC).", "Our DFT code, HSE06 single point with band energies (8 atoms, 4×4×4 k-mesh, bands at 2 k-points): 47 s on 16 vCPUs (AMD EPYC).", "Our DFT code, r²SCAN single point with band energies (8 atoms, 5×5×5 k-mesh, bands at 4 k-points): 9 s on 4 vCPUs (AMD EPYC).", "Our DFT code, r²SCAN DFPT Γ-point phonons, permittivity and Born charges with their ground state (8 atoms, 75 k-points, 7×7×7 k-mesh for the density and further k-points of its own for the field's response): 45 s on 16 vCPUs (AMD EPYC).", "pydefect, finite-size charge corrections, 17 runs: 2 to 4 s each on 4 vCPUs (AMD EPYC), summing to 49 s.", "Its runs, timed or not, include those on the perfect crystal, and any on an element, but not those behind its hull of competing phases."]}}